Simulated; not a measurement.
{"material": "amorphous SiO₂/largely crystalline HfO₂ with an oxide layer of 75% Mo and 25% Sc", "family": "dipole layers between amorphous silica and largely crystalline hafnia", "design": {"dopant": "Sc", "codopant": "Mo", "share": 75}, "added_cations_1e14_per_cm2": {"Mo": 5.44, "Sc": 1.81}, "method": "Learned potentials made this structure. NEP89 quenched the two films, and PET-MAD relaxed them, and then, with every mass set to 25 u, melted the middle of the stack at 5000 K, held it at 3200 K for 4.5 ps, cooled it to 1400 K in 9 ps and then to 100 K, and relaxed it. r²SCAN at 500 eV (PAW, Γ point, dipole correction) then relaxed it for up to 12 steps, towards 0.12 eV/Å. Atoms tagged 0 stayed where the potentials put them, and those tagged 2 moved as one body. The undoped stacks' and crystalline oxides' values were calculated beforehand in the DFT code, with the same PAW files. A threshold shift is the vacuum step of a blank, which is the same stack with a layer of HfO₂, less this stack's.", "check_against_measurements": "This method missed its check: for six elements, differences between mean shifts were 0.32 V off, where 0.25 was allowed and predicting no change gives 0.44. That supports a large change's direction, and not its size. The other quantities are unchecked. No measured shift was compared for Mo. Measured with Sc alone, in other stacks: −0.05 V for a whole film of its oxide, with fixed charge taken out (Adachi et al., ECS Transactions 11(4), 157, 2007).", "limits": "There is no silicon channel, gate metal or fixed charge, and the layer was put at the interface by hand. The potentials have no explicit long-range electrostatics. PET-MAD's energies favour large dipoles more than r²SCAN's do, so it probably exaggerates differences between layers. The slab's free faces can set its gap. The melt's height is fixed by an assumed volume for each oxide, which the added thickness mostly repeats.", "note": "This is one small glass. Its step scatters from glass to glass by 0.6 to 1.2 V, depending on the layer, so only the mean of many is a prediction. A state's shares are as the DFT code divides it among the atoms, and another division would give other shares.", "zero_of_the_shifts": "The blank only adds HfO₂ to HfO₂, which should shift nothing, yet its vacuum step lies 0.26 ± 0.05 V from that of the stack with no layer, for an unknown cause. So the zero of these shifts is unsure by about that much, and those from the blank were mostly more negative than the measured ones. This layer's mean shift is negative from the blank and positive from the stack with no layer, so the calculation doesn't show which way it moves a threshold.", "threshold_shift_of_all_cells_V": {"mean": -0.142, "standard_error": 0.07, "cells": 127, "mean_from_the_stack_with_no_layer": 0.121}, "r2SCAN": {"vacuum_step_hafnia_less_silica_eV": -1.446, "slab_gap_eV": 1.995, "highest_filled_state_shares": {"Si": 0.0, "O": 0.95, "Hf": 0.05, "Mo": 0.0, "Sc": 0.0}, "lowest_empty_state_shares": {"Si": 0.01, "O": 0.38, "Hf": 0.02, "Mo": 0.58, "Sc": 0.01}, "threshold_shift_V": -0.859, "largest_force_left_eV_per_angstrom": 0.272, "dopants": {"Mo": {"effective_coordination_number": 4.07, "oxygen_bond_angstrom": 1.79, "share_of_its_oxygens_on_Si": 0.2, "share_of_its_oxygens_on_Hf": 0.48}, "Sc": {"effective_coordination_number": 5.52, "oxygen_bond_angstrom": 2.131, "share_of_its_oxygens_on_Si": 0.25, "share_of_its_oxygens_on_Hf": 0.67}}, "Si_O_Si_bridges": 42, "oxygens_on_one_Si": 12, "O_O_bonds": 0}, "structure_from_the_learned_potentials": {"cell_angstrom": [10.5, 10.5, 31.0], "elements": "Si O Si Si Si O O Si O O Si O O O O O Si O Si O O O O Si O Si Si O O O O Si O O O Si Si Si O O O Si Si Si Si O Si O O O O O O Si O O Si O O O O O O O O O Si O O Si O O Hf Hf O O O O Hf O Hf O O O O O O O Hf O O O O Hf Hf O O O Hf Hf O O Hf Hf O O O Hf O O O O O O O Hf Hf O Hf O O O O O O O O Hf O Hf O Hf Hf O O Hf O Hf O Hf O Hf Hf O O Mo O Mo O Sc O O Mo O Sc O O Mo O O O O O O O O O O O O O Mo Mo", "tags": "00010100000110000111010101100011010000111011011010101100001101001110101121222121112211121121222212212221221122112221221111221112121121122122111111111111111111111111111111111", "positions_angstrom": [[4.517, 4.554, 6.49], [3.075, 4.313, 7.183], [4.161, 9.939, 6.507], [5.749, 8.707, 12.016], [8.043, 7.101, 6.573], [3.943, 0.647, 10.605], [4.951, 3.144, 5.833], [3.866, 0.668, 8.988], [1.1, 3.578, 8.85], [8.564, 9.489, 8.938], [5.426, 1.963, 6.85], [9.411, 10.06, 11.303], [1.525, 4.18, 11.952], [9.339, 2.092, 8.578], [1.422, 2.11, 6.743], [8.844, 5.83, 5.976], [1.598, 0.598, 7.323], [5.949, 9.782, 13.206], [3.195, 10.14, 11.686], [6.947, 8.952, 10.931], [9.036, 8.365, 6.635], [7.513, 2.93, 13.566], [6.899, 2.22, 7.416], [2.283, 5.616, 12.036], [2.257, 0.732, 8.802], [5.326, 5.919, 11.401], [8.505, 8.999, 10.465], [7.51, 6.721, 8.07], [4.508, 1.939, 8.204], [8.569, 0.456, 6.681], [2.402, 5.981, 13.61], [10.309, 7.012, 11.804], [5.689, 4.797, 7.597], [6.176, 4.534, 11.581], [2.621, 10.382, 6.288], [6.006, 6.187, 8.369], [9.541, 4.578, 6.692], [8.461, 1.982, 7.197], [3.764, 5.551, 11.444], [5.723, 6.305, 9.914], [9.24, 7.532, 10.691], [9.264, 9.726, 7.471], [10.358, 1.737, 14.32], [5.474, 4.873, 18.324], [1.624, 3.633, 7.297], [1.587, 9.911, 11.483], [0.164, 9.802, 12.298], [5.227, 0.574, 6.035], [5.81, 7.099, 12.393], [0.638, 4.596, 6.432], [1.314, 1.931, 15.02], [5.017, 7.252, 7.648], [10.124, 3.007, 13.333], [1.968, 5.676, 15.117], [9.304, 4.631, 8.325], [4.519, 5.859, 5.499], [5.155, 7.275, 6.022], [0.322, 10.137, 7.516], [5.036, 2.058, 12.832], [3.257, 0.169, 13.212], [6.736, 7.377, 5.638], [10.497, 8.259, 12.85], [4.384, 8.617, 5.6], [4.37, 9.854, 8.146], [1.326, 6.684, 11.256], [9.736, 3.534, 10.788], [10.414, 4.068, 12.161], [8.979, 3.137, 6.175], [2.579, 4.188, 15.64], [10.008, 3.449, 9.21], [10.469, 0.353, 13.505], [9.821, 5.578, 12.444], [3.81, 2.929, 23.981], [2.259, 6.654, 21.422], [9.053, 1.518, 23.496], [3.812, 1.557, 25.455], [2.063, 4.047, 23.679], [3.83, 7.972, 21.787], [0.311, 2.932, 23.976], [4.909, 0.296, 18.823], [6.742, 10.032, 19.174], [0.381, 7.412, 21.89], [5.559, 1.518, 23.495], [3.808, 6.816, 25.426], [7.19, 1.265, 17.905], [0.227, 0.178, 20.967], [7.787, 0.144, 20.642], [2.065, 9.303, 23.667], [5.686, 6.912, 21.31], [3.379, 2.878, 17.959], [7.311, 4.377, 25.5], [2.143, 7.867, 19.833], [3.807, 4.374, 25.501], [0.314, 8.187, 23.947], [5.559, 5.525, 25.065], [9.059, 4.044, 23.684], [5.462, 4.574, 14.27], [3.816, 9.613, 25.485], [9.063, 0.262, 25.073], [9.078, 1.798, 17.538], [5.558, 4.045, 23.689], [0.313, 4.377, 25.494], [7.313, 8.183, 23.951], [3.479, 3.846, 20.112], [0.31, 6.817, 25.419], [5.556, 6.772, 23.473], [3.513, 2.842, 21.764], [9.02, 6.911, 21.34], [5.568, 9.301, 23.67], [2.063, 6.776, 23.469], [1.769, 5.158, 20.111], [3.946, 5.365, 18.378], [7.308, 1.559, 25.456], [0.315, 9.614, 25.485], [0.312, 1.558, 25.446], [9.124, 1.37, 21.413], [3.815, 8.184, 23.949], [7.308, 6.817, 25.428], [7.569, 4.104, 20.276], [4.11, 5.533, 21.133], [4.178, 8.832, 11.515], [7.568, 2.826, 21.742], [9.055, 6.773, 23.47], [7.317, 9.614, 25.49], [9.393, 5.147, 20.266], [5.597, 8.555, 20.033], [1.786, 2.661, 19.824], [2.062, 5.525, 25.058], [8.962, 3.941, 17.706], [7.308, 2.93, 23.982], [0.239, 2.692, 21.904], [4.824, 0.516, 14.293], [9.06, 5.524, 25.06], [3.938, 8.137, 17.959], [7.396, 8.006, 21.841], [5.566, 0.262, 25.074], [2.066, 1.52, 23.494], [0.269, 3.926, 19.329], [9.063, 9.302, 23.668], [2.066, 0.263, 25.071], [6.849, 8.755, 17.548], [1.877, 1.38, 21.397], [3.659, 9.346, 19.957], [6.531, 5.798, 19.091], [9.734, 0.014, 18.168], [5.308, 8.217, 16.798], [5.588, 6.711, 16.075], [2.313, 2.59, 16.469], [3.616, 1.367, 16.03], [2.302, 6.68, 18.07], [3.368, 0.098, 21.346], [1.934, 10.259, 19.059], [6.452, 2.808, 12.114], [9.597, 8.287, 19.865], [5.209, 1.88, 17.567], [7.234, 5.541, 21.549], [8.093, 4.753, 15.431], [6.596, 3.734, 15.166], [0.592, 5.313, 17.787], [5.548, 3.505, 19.368], [8.922, 6.82, 16.964], [4.876, 9.504, 15.641], [7.106, 1.838, 10.911], [2.486, 6.764, 16.118], [5.904, 4.03, 16.97], [9.288, 1.733, 15.547], [0.757, 8.232, 17.722], [0.756, 2.552, 17.468], [5.994, 1.974, 15.46], [0.322, 5.45, 15.179], [9.201, 2.511, 19.622], [0.347, 9.334, 18.994], [9.584, 5.345, 16.58]]}, "structure_after_r2SCAN": {"cell_angstrom": [10.5, 10.5, 31.0], "elements": "Si O Si Si Si O O Si O O Si O O O O O Si O Si O O O O Si O Si Si O O O O Si O O O Si Si Si O O O Si Si Si Si O Si O O O O O O Si O O Si O O O O O O O O O Si O O Si O O Hf Hf O O O O Hf O Hf O O O O O O O Hf O O O O Hf Hf O O O Hf Hf O O Hf Hf O O O Hf O O O O O O O Hf Hf O Hf O O O O O O O O Hf O Hf O Hf Hf O O Hf O Hf O Hf O Hf Hf O O Mo O Mo O Sc O O Mo O Sc O O Mo O O O O O O O O O O O O O Mo Mo", "tags": "00010100000110000111010101100011010000111011011010101100001101001110101121222121112211121121222212212221221122112221221111221112121121122122111111111111111111111111111111111", "positions_angstrom": [[4.517, 4.554, 6.49], [3.075, 4.313, 7.183], [4.161, 9.939, 6.507], [6.017, 8.574, 12.05], [8.043, 7.101, 6.573], [4.043, 0.629, 10.592], [4.951, 3.144, 5.833], [3.866, 0.668, 8.988], [1.1, 3.578, 8.85], [8.564, 9.489, 8.938], [5.426, 1.963, 6.85], [9.695, 10.02, 11.267], [1.728, 4.14, 11.852], [9.339, 2.092, 8.578], [1.422, 2.11, 6.743], [8.844, 5.83, 5.976], [1.598, 0.598, 7.323], [6.261, 9.57, 13.289], [3.474, 10.089, 11.739], [7.241, 8.821, 11.013], [9.036, 8.365, 6.635], [7.974, 2.803, 13.445], [6.899, 2.22, 7.416], [2.518, 5.538, 12.06], [2.257, 0.732, 8.802], [5.541, 5.8, 11.412], [8.752, 8.957, 10.455], [7.51, 6.721, 8.07], [4.508, 1.939, 8.204], [8.569, 0.456, 6.681], [2.676, 5.861, 13.64], [10.57, 6.986, 11.806], [5.689, 4.797, 7.597], [6.438, 4.439, 11.533], [2.621, 10.382, 6.288], [6.006, 6.187, 8.369], [9.541, 4.578, 6.692], [8.461, 1.982, 7.197], [3.999, 5.384, 11.493], [5.792, 6.271, 9.92], [9.559, 7.514, 10.633], [9.264, 9.726, 7.471], [10.8, 1.722, 14.35], [6.227, 4.706, 18.303], [1.624, 3.633, 7.297], [1.867, 9.836, 11.591], [0.408, 9.766, 12.33], [5.227, 0.574, 6.035], [6.021, 6.967, 12.409], [0.638, 4.596, 6.432], [1.779, 1.863, 15.002], [5.017, 7.252, 7.648], [10.513, 2.97, 13.345], [2.465, 5.467, 15.174], [9.304, 4.631, 8.325], [4.519, 5.859, 5.499], [5.155, 7.275, 6.022], [0.322, 10.137, 7.516], [5.459, 1.938, 12.854], [3.656, 0.096, 13.259], [6.736, 7.377, 5.638], [10.689, 8.225, 12.864], [4.384, 8.617, 5.6], [4.37, 9.854, 8.146], [1.61, 6.674, 11.324], [9.826, 3.521, 10.814], [10.636, 4.027, 12.144], [8.979, 3.137, 6.175], [3.183, 4.013, 15.558], [10.008, 3.449, 9.21], [10.733, 0.323, 13.539], [10.074, 5.549, 12.442], [4.612, 3.121, 24.121], [3.019, 6.781, 21.554], [9.855, 1.71, 23.636], [4.614, 1.749, 25.595], [2.865, 4.239, 23.819], [4.542, 8.134, 21.908], [1.113, 3.124, 24.116], [5.595, 0.213, 18.816], [7.479, 10.102, 19.268], [1.165, 7.55, 22.015], [6.36, 1.71, 23.635], [4.61, 7.009, 25.566], [7.856, 1.232, 17.982], [1.032, 0.402, 21.356], [8.547, 0.256, 20.738], [2.867, 9.496, 23.807], [6.438, 7.102, 21.529], [4.076, 2.763, 17.788], [8.113, 4.57, 25.64], [2.886, 7.84, 19.856], [4.609, 4.567, 25.641], [1.116, 8.379, 24.087], [6.36, 5.717, 25.205], [9.861, 4.236, 23.824], [6.119, 4.571, 14.317], [4.618, 9.805, 25.625], [9.865, 0.454, 25.213], [9.747, 1.787, 17.633], [6.36, 4.237, 23.829], [1.114, 4.569, 25.634], [8.115, 8.376, 24.091], [4.382, 3.95, 20.336], [1.112, 7.009, 25.559], [6.358, 6.964, 23.613], [4.351, 2.981, 21.992], [9.793, 7.02, 21.463], [6.37, 9.494, 23.81], [2.865, 6.969, 23.609], [2.61, 5.181, 20.361], [4.712, 5.274, 18.45], [8.11, 1.751, 25.596], [1.117, 9.807, 25.625], [1.114, 1.75, 25.586], [9.838, 1.474, 21.539], [4.616, 8.376, 24.089], [8.11, 7.009, 25.568], [8.36, 4.223, 20.262], [4.937, 5.696, 21.264], [4.481, 8.81, 11.506], [8.389, 3.03, 21.845], [9.856, 6.965, 23.61], [8.119, 9.806, 25.63], [10.192, 5.222, 20.447], [6.336, 8.609, 20.145], [2.788, 2.646, 19.928], [2.864, 5.717, 25.198], [9.356, 3.887, 17.804], [8.11, 3.123, 24.122], [1.049, 3.025, 21.868], [5.261, 0.421, 14.322], [9.862, 5.717, 25.2], [4.676, 8.06, 18.01], [8.2, 8.156, 21.99], [6.367, 0.455, 25.214], [2.868, 1.713, 23.634], [1.141, 3.82, 19.915], [9.865, 9.494, 23.808], [2.868, 0.455, 25.211], [7.665, 8.724, 17.76], [2.733, 1.456, 21.58], [4.388, 9.364, 19.966], [7.419, 5.617, 18.843], [10.431, -0.028, 18.221], [6.131, 8.251, 16.933], [6.363, 6.818, 16.075], [2.875, 2.446, 16.46], [4.06, 1.1, 15.998], [3.107, 6.58, 18.123], [4.161, 0.189, 21.317], [2.581, 10.218, 19.114], [6.815, 2.727, 12.072], [10.366, 8.304, 19.935], [5.821, 1.687, 17.388], [7.945, 5.736, 21.456], [8.674, 4.591, 15.459], [7.24, 3.63, 15.137], [1.228, 5.221, 18.064], [6.273, 3.494, 19.502], [9.577, 6.703, 17.106], [5.727, 9.618, 15.875], [7.387, 1.746, 10.836], [3.047, 6.525, 16.186], [6.499, 3.788, 16.967], [9.792, 1.767, 15.64], [1.458, 8.169, 17.659], [1.387, 2.457, 17.533], [6.537, 1.834, 15.405], [0.849, 5.169, 15.383], [9.974, 2.537, 19.713], [1.077, 9.249, 18.929], [10.278, 5.208, 16.912]]}, "run_times": ["melt and quench of 2 cells with the learned potential PET-MAD, 64 runs (173 atoms): 3,276 to 6,754 s each on 4 vCPUs (AMD EPYC).", "r²SCAN relaxation, 128 runs (173 atoms): 110 to 1,056 s each on 16 vCPUs (AMD EPYC, Intel Xeon).", "HSE06 single point, 4 runs (173 atoms): 512 to 878 s each on 16 vCPUs (AMD EPYC, Intel Xeon)."]}